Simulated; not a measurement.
{"series": "on Ge(100)-(2×1), with one H on each dimer atom: a precursor of Zr swaps NMe₂ for the hydrogen of Ge–H", "what_changes": "the rest of the precursor", "about": "These values are gathered from the members' own records, and the series may have further members that aren't given here. A pair of members is compared in the methods that have both. The methods disagree on it if two put it in opposite orders, each by more than any stated margin, and it's otherwise too close to tell if one is within that margin. Signs are counted likewise. A percentage is null where the mean size is within the margin. Agreement between methods doesn't show that they're right.", "quantities": [{"quantity": "the barrier from the lowest earlier minimum on the surface to the saddle, in eV", "methods_and_checks": ["Plane-wave PAW DFT on slabs in the DFT code, with no zero-point terms. A learned potential proposed the structures, r²SCAN+rVV10 converged them, and any other method is a single point on those. This sort of step hasn't been checked against measurements. Where 17 of our saddles' energies from the gas were set against experiments, mostly for small molecules on silicon and metals, r²SCAN+rVV10 was off by 0.38 eV on average (70% of their mean size), and too low in 16. On the same structures the error was 0.30 eV (55%) in rev-vdW-DF2, 0.28 eV (51%) in RPBE. RPBE has no dispersion term, so can put a state that dispersion binds, as it does a large adsorbed molecule, far too high. The methods' agreement is therefore also counted without it."], "members": [{"member": "Zr(NMe₂)₄", "r²SCAN+rVV10": 0.68, "HSE06-D3(BJ)": 0.73, "rev-vdW-DF2": 0.63, "RPBE": 1.38, "ωB97M-V": 0.84}, {"member": "ZrCp(NMe₂)₃", "note": "Its own record lists a doubt.", "r²SCAN+rVV10": 0.96, "HSE06-D3(BJ)": 0.96, "rev-vdW-DF2": 0.94, "RPBE": 1.84, "ωB97M-V": 1.1}], "agreement": {"margin": 0.03, "all methods but RPBE": {"on_each_member's_sign": {"agree": 2, "disagree": 0}, "on_each_pair's_order": {"agree": 1, "disagree": 0}}, "all methods": {"on_each_member's_sign": {"agree": 2, "disagree": 0}, "on_each_pair's_order": {"agree": 1, "disagree": 0}}, "HSE06-D3(BJ) against r²SCAN+rVV10": {"on_each_member's_sign": {"agree": 2, "disagree": 0}, "on_each_pair's_order": {"agree": 1, "disagree": 0}, "mean_difference": 0.025, "mean_absolute_difference_as_percent_of_the_mean_size": 3.0, "mean_absolute_difference_in_changes_between_members_as_percent_of_their_mean_size": 17.9}, "rev-vdW-DF2 against r²SCAN+rVV10": {"on_each_member's_sign": {"agree": 2, "disagree": 0}, "on_each_pair's_order": {"agree": 1, "disagree": 0}, "mean_difference": -0.035, "mean_absolute_difference_as_percent_of_the_mean_size": 4.3, "mean_absolute_difference_in_changes_between_members_as_percent_of_their_mean_size": 10.7}, "ωB97M-V against r²SCAN+rVV10": {"on_each_member's_sign": {"agree": 2, "disagree": 0}, "on_each_pair's_order": {"agree": 1, "disagree": 0}, "mean_difference": 0.15, "mean_absolute_difference_as_percent_of_the_mean_size": 18.3, "mean_absolute_difference_in_changes_between_members_as_percent_of_their_mean_size": 7.1}, "RPBE against r²SCAN+rVV10": {"on_each_member's_sign": {"agree": 2, "disagree": 0}, "on_each_pair's_order": {"agree": 1, "disagree": 0}, "mean_difference": 0.79, "mean_absolute_difference_as_percent_of_the_mean_size": 96.3, "mean_absolute_difference_in_changes_between_members_as_percent_of_their_mean_size": 64.3}}}, {"quantity": "the largest rise on the whole way from the reactants to the products, any desorption included, in eV", "methods_and_checks": ["Plane-wave PAW DFT on slabs in the DFT code, with no zero-point terms. A learned potential proposed the structures, r²SCAN+rVV10 converged them, and any other method is a single point on those. This sort of step hasn't been checked against measurements. Where 17 of our saddles' energies from the gas were set against experiments, mostly for small molecules on silicon and metals, r²SCAN+rVV10 was off by 0.38 eV on average (70% of their mean size), and too low in 16. On the same structures the error was 0.30 eV (55%) in rev-vdW-DF2, 0.28 eV (51%) in RPBE. RPBE has no dispersion term, so can put a state that dispersion binds, as it does a large adsorbed molecule, far too high. The methods' agreement is therefore also counted without it."], "members": [{"member": "Zr(NMe₂)₄", "r²SCAN+rVV10": 1.5, "HSE06-D3(BJ)": 1.62, "rev-vdW-DF2": 1.4, "RPBE": 2.01, "ωB97M-V": 1.54}, {"member": "ZrCp(NMe₂)₃", "note": "Its own record lists a doubt.", "r²SCAN+rVV10": 1.4, "HSE06-D3(BJ)": 1.49, "rev-vdW-DF2": 1.32, "RPBE": 2.4, "ωB97M-V": 1.43}], "agreement": {"margin": 0.03, "all methods but RPBE": {"on_each_member's_sign": {"agree": 2, "disagree": 0}, "on_each_pair's_order": {"agree": 1, "disagree": 0}}, "all methods": {"on_each_member's_sign": {"agree": 2, "disagree": 0}, "on_each_pair's_order": {"agree": 0, "disagree": 1}}, "HSE06-D3(BJ) against r²SCAN+rVV10": {"on_each_member's_sign": {"agree": 2, "disagree": 0}, "on_each_pair's_order": {"agree": 1, "disagree": 0}, "mean_difference": 0.105, "mean_absolute_difference_as_percent_of_the_mean_size": 7.2, "mean_absolute_difference_in_changes_between_members_as_percent_of_their_mean_size": 30.0}, "rev-vdW-DF2 against r²SCAN+rVV10": {"on_each_member's_sign": {"agree": 2, "disagree": 0}, "on_each_pair's_order": {"agree": 1, "disagree": 0}, "mean_difference": -0.09, "mean_absolute_difference_as_percent_of_the_mean_size": 6.2, "mean_absolute_difference_in_changes_between_members_as_percent_of_their_mean_size": 20.0}, "ωB97M-V against r²SCAN+rVV10": {"on_each_member's_sign": {"agree": 2, "disagree": 0}, "on_each_pair's_order": {"agree": 1, "disagree": 0}, "mean_difference": 0.035, "mean_absolute_difference_as_percent_of_the_mean_size": 2.4, "mean_absolute_difference_in_changes_between_members_as_percent_of_their_mean_size": 10.0}, "RPBE against r²SCAN+rVV10": {"on_each_member's_sign": {"agree": 2, "disagree": 0}, "on_each_pair's_order": {"agree": 0, "disagree": 1}, "mean_difference": 0.755, "mean_absolute_difference_as_percent_of_the_mean_size": 52.1, "mean_absolute_difference_in_changes_between_members_as_percent_of_their_mean_size": 490.0}}}, {"quantity": "the saddle's energy from the gas, in eV", "methods_and_checks": ["Plane-wave PAW DFT on slabs in the DFT code, with no zero-point terms. A learned potential proposed the structures, r²SCAN+rVV10 converged them, and any other method is a single point on those. This sort of step hasn't been checked against measurements. Where 17 of our saddles' energies from the gas were set against experiments, mostly for small molecules on silicon and metals, r²SCAN+rVV10 was off by 0.38 eV on average (70% of their mean size), and too low in 16. On the same structures the error was 0.30 eV (55%) in rev-vdW-DF2, 0.28 eV (51%) in RPBE. RPBE has no dispersion term, so can put a state that dispersion binds, as it does a large adsorbed molecule, far too high. The methods' agreement is therefore also counted without it."], "members": [{"member": "Zr(NMe₂)₄", "r²SCAN+rVV10": -0.02, "HSE06-D3(BJ)": -0.13, "rev-vdW-DF2": 0.02, "RPBE": 2.01, "ωB97M-V": 0.03}, {"member": "ZrCp(NMe₂)₃", "note": "Its own record lists a doubt.", "r²SCAN+rVV10": 0.29, "HSE06-D3(BJ)": 0.13, "rev-vdW-DF2": 0.34, "RPBE": 2.4, "ωB97M-V": 0.32}], "agreement": {"margin": 0.03, "all methods but RPBE": {"on_each_member's_sign": {"agree": 1, "disagree": 0, "too_close_to_tell": 1}, "on_each_pair's_order": {"agree": 1, "disagree": 0}}, "all methods": {"on_each_member's_sign": {"agree": 1, "disagree": 1}, "on_each_pair's_order": {"agree": 1, "disagree": 0}}, "HSE06-D3(BJ) against r²SCAN+rVV10": {"on_each_member's_sign": {"agree": 1, "disagree": 0, "too_close_to_tell": 1}, "on_each_pair's_order": {"agree": 1, "disagree": 0}, "mean_difference": -0.135, "mean_absolute_difference_as_percent_of_the_mean_size": 87.1, "mean_absolute_difference_in_changes_between_members_as_percent_of_their_mean_size": 16.1}, "rev-vdW-DF2 against r²SCAN+rVV10": {"on_each_member's_sign": {"agree": 1, "disagree": 0, "too_close_to_tell": 1}, "on_each_pair's_order": {"agree": 1, "disagree": 0}, "mean_difference": 0.045, "mean_absolute_difference_as_percent_of_the_mean_size": 29.0, "mean_absolute_difference_in_changes_between_members_as_percent_of_their_mean_size": 3.2}, "ωB97M-V against r²SCAN+rVV10": {"on_each_member's_sign": {"agree": 1, "disagree": 0, "too_close_to_tell": 1}, "on_each_pair's_order": {"agree": 1, "disagree": 0}, "mean_difference": 0.04, "mean_absolute_difference_as_percent_of_the_mean_size": 25.8, "mean_absolute_difference_in_changes_between_members_as_percent_of_their_mean_size": 6.5}, "RPBE against r²SCAN+rVV10": {"on_each_member's_sign": {"agree": 1, "disagree": 0, "too_close_to_tell": 1}, "on_each_pair's_order": {"agree": 1, "disagree": 0}, "mean_difference": 2.07, "mean_absolute_difference_as_percent_of_the_mean_size": 1335.5, "mean_absolute_difference_in_changes_between_members_as_percent_of_their_mean_size": 25.8}}}, {"quantity": "the adsorption energy, in eV", "methods_and_checks": ["Plane-wave PAW DFT on slabs in the DFT code, with no zero-point terms. A learned potential proposed the structures, r²SCAN+rVV10 converged them, and any other method is a single point on those. This sort of step hasn't been checked against measurements. Where 17 of our saddles' energies from the gas were set against experiments, mostly for small molecules on silicon and metals, r²SCAN+rVV10 was off by 0.38 eV on average (70% of their mean size), and too low in 16. On the same structures the error was 0.30 eV (55%) in rev-vdW-DF2, 0.28 eV (51%) in RPBE. RPBE has no dispersion term, so can put a state that dispersion binds, as it does a large adsorbed molecule, far too high. The methods' agreement is therefore also counted without it."], "members": [{"member": "Zr(NMe₂)₄", "r²SCAN+rVV10": -0.7, "HSE06-D3(BJ)": -0.85, "rev-vdW-DF2": -0.61, "RPBE": 0.63, "ωB97M-V": -0.81}, {"member": "ZrCp(NMe₂)₃", "note": "Its own record lists a doubt.", "r²SCAN+rVV10": -0.68, "HSE06-D3(BJ)": -0.83, "rev-vdW-DF2": -0.6, "RPBE": 0.56, "ωB97M-V": -0.78}], "agreement": {"margin": 0.03, "all methods but RPBE": {"on_each_member's_sign": {"agree": 2, "disagree": 0}, "on_each_pair's_order": {"agree": 0, "disagree": 0, "too_close_to_tell": 1}}, "all methods": {"on_each_member's_sign": {"agree": 0, "disagree": 2}, "on_each_pair's_order": {"agree": 0, "disagree": 0, "too_close_to_tell": 1}}, "HSE06-D3(BJ) against r²SCAN+rVV10": {"on_each_member's_sign": {"agree": 2, "disagree": 0}, "on_each_pair's_order": {"agree": 0, "disagree": 0, "too_close_to_tell": 1}, "mean_difference": -0.15, "mean_absolute_difference_as_percent_of_the_mean_size": 21.7, "mean_absolute_difference_in_changes_between_members_as_percent_of_their_mean_size": null}, "rev-vdW-DF2 against r²SCAN+rVV10": {"on_each_member's_sign": {"agree": 2, "disagree": 0}, "on_each_pair's_order": {"agree": 0, "disagree": 0, "too_close_to_tell": 1}, "mean_difference": 0.085, "mean_absolute_difference_as_percent_of_the_mean_size": 12.3, "mean_absolute_difference_in_changes_between_members_as_percent_of_their_mean_size": null}, "ωB97M-V against r²SCAN+rVV10": {"on_each_member's_sign": {"agree": 2, "disagree": 0}, "on_each_pair's_order": {"agree": 0, "disagree": 0, "too_close_to_tell": 1}, "mean_difference": -0.105, "mean_absolute_difference_as_percent_of_the_mean_size": 15.2, "mean_absolute_difference_in_changes_between_members_as_percent_of_their_mean_size": null}, "RPBE against r²SCAN+rVV10": {"on_each_member's_sign": {"agree": 0, "disagree": 2}, "on_each_pair's_order": {"agree": 0, "disagree": 0, "too_close_to_tell": 1}, "mean_difference": 1.29, "mean_absolute_difference_as_percent_of_the_mean_size": 186.2, "mean_absolute_difference_in_changes_between_members_as_percent_of_their_mean_size": null}}}, {"quantity": "the reaction energy, in eV", "methods_and_checks": ["Plane-wave PAW DFT on slabs in the DFT code, with no zero-point terms. A learned potential proposed the structures, r²SCAN+rVV10 converged them, and any other method is a single point on those. This sort of step hasn't been checked against measurements. Where 17 of our saddles' energies from the gas were set against experiments, mostly for small molecules on silicon and metals, r²SCAN+rVV10 was off by 0.38 eV on average (70% of their mean size), and too low in 16. On the same structures the error was 0.30 eV (55%) in rev-vdW-DF2, 0.28 eV (51%) in RPBE. RPBE has no dispersion term, so can put a state that dispersion binds, as it does a large adsorbed molecule, far too high. The methods' agreement is therefore also counted without it."], "members": [{"member": "Zr(NMe₂)₄", "r²SCAN+rVV10": 0.8, "HSE06-D3(BJ)": 0.77, "rev-vdW-DF2": 0.79, "RPBE": 1.11, "ωB97M-V": 0.73}, {"member": "ZrCp(NMe₂)₃", "note": "Its own record lists a doubt.", "r²SCAN+rVV10": 0.72, "HSE06-D3(BJ)": 0.66, "rev-vdW-DF2": 0.71, "RPBE": 0.93, "ωB97M-V": 0.65}], "agreement": {"margin": 0.03, "all methods but RPBE": {"on_each_member's_sign": {"agree": 2, "disagree": 0}, "on_each_pair's_order": {"agree": 1, "disagree": 0}}, "all methods": {"on_each_member's_sign": {"agree": 2, "disagree": 0}, "on_each_pair's_order": {"agree": 1, "disagree": 0}}, "HSE06-D3(BJ) against r²SCAN+rVV10": {"on_each_member's_sign": {"agree": 2, "disagree": 0}, "on_each_pair's_order": {"agree": 1, "disagree": 0}, "mean_difference": -0.045, "mean_absolute_difference_as_percent_of_the_mean_size": 5.9, "mean_absolute_difference_in_changes_between_members_as_percent_of_their_mean_size": 37.5}, "rev-vdW-DF2 against r²SCAN+rVV10": {"on_each_member's_sign": {"agree": 2, "disagree": 0}, "on_each_pair's_order": {"agree": 1, "disagree": 0}, "mean_difference": -0.01, "mean_absolute_difference_as_percent_of_the_mean_size": 1.3, "mean_absolute_difference_in_changes_between_members_as_percent_of_their_mean_size": 0.0}, "ωB97M-V against r²SCAN+rVV10": {"on_each_member's_sign": {"agree": 2, "disagree": 0}, "on_each_pair's_order": {"agree": 1, "disagree": 0}, "mean_difference": -0.07, "mean_absolute_difference_as_percent_of_the_mean_size": 9.2, "mean_absolute_difference_in_changes_between_members_as_percent_of_their_mean_size": 0.0}, "RPBE against r²SCAN+rVV10": {"on_each_member's_sign": {"agree": 2, "disagree": 0}, "on_each_pair's_order": {"agree": 1, "disagree": 0}, "mean_difference": 0.26, "mean_absolute_difference_as_percent_of_the_mean_size": 34.2, "mean_absolute_difference_in_changes_between_members_as_percent_of_their_mean_size": 125.0}}}]}